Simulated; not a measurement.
{"material": "amorphous Al₆₁Hf₃₃Ti₆ oxide", "family": "amorphous high-κ oxides", "design": {"base": "Al", "second": "Ti", "second_percent": 6, "third": "Hf", "third_percent": 33, "fourth": null, "fourth_percent": 0, "nitrogen": 0}, "nominal_atomic_percent": {"Al": 22.63, "Hf": 12.24, "O": 62.89, "Ti": 2.23}, "method": "The learned potential PET-MAD-S 1.6 cooled 6 melts of about 98 atoms (starting temperature 3600 to 4300 K) at 79 to 94 K/ps, with its pressure corrected to DFT's, to 45% of their starting temperature, and then to 300 K in a few ps. r²SCAN+rVV10 then relaxed each glass's atoms and volume at 0 K. Springs kept the hot anions from pairing. So fast a quench leaves more disorder than a real glass has, and the composition may really crystallise or unmix. VASP then calculated the cells in r²SCAN+rVV10 at one k-point, without spin. A cell counts as relaxed if no force is over 0.15 eV/Å. A learned potential proposes how the ions follow a strain or a field, and directions in which it slides are pinned. That can leave one cell's modulus a fifth too high. The moduli are Voigt's averages, an upper bound. Neighbours are counted within 1.32 times the cation's usual distance to its three nearest anions, and their means are over the cations. The mean bond length averages each kind of bond's median. The formation energy is from the elements' crystals and molecules, whose runs had their own cutoff and k-meshes, with no correction. The electrons' responses are plain r²SCAN's. The spectrum is of independent electrons on a finer mesh, with the empty bands raised by HSE06's shift. Tauc's line is fitted where α is 30,000 to 200,000 per cm, and no gap is given where it ends well below the cells' lowest transitions. The index is at 633 nm, from ε∞ in a finite field, with that spectrum's dispersion.", "check_against_measurements": {"summary": "Against measurements on dense films and bulk glasses of oxides and oxynitrides, this method's mean error, and its root-mean-square error in a change, were: density 1% low and 5% (45 cases); Young's modulus 18% low and 21% (29 cases); index 1% high and 3% (34 cases); dielectric constant κ 3% low and 37% (76 cases); Tauc gap 13% low and 23% (31 cases, and 1 with no value). Over amorphous materials of all sorts, they were 1% high and 2% for 50 bond lengths, and 1% high and 13% for 53 coordination numbers. No formation energy or thermal conductivity was compared.", "properties": {"density": {"bar": "met", "least_change_taken_as_resolved": "12%"}, "Young's modulus": {"bar": "missed, with an error in a change of 21% (23% among films), against a bar of 11% and 64% for predicting no change", "least_change_taken_as_resolved": "26%"}, "refractive index": {"bar": "missed, with an error in a change of 4.1% among films, against a bar of 3.5% and 19% for predicting no change", "least_change_taken_as_resolved": "7%"}, "dielectric constant κ": {"bar": "missed, with an error in a change of 37% (45% among films), against a bar of 15% and 90% for predicting no change", "least_change_taken_as_resolved": "57%"}, "Tauc gap": {"bar": "missed, with an error in a change of 23%, against a bar of 9% and 39% for predicting no change", "least_change_taken_as_resolved": "26%"}, "mean bond length": {"bar": "missed, with an error in a change of 2.7% among films, against a bar of 2% and 22% for predicting no change", "least_change_taken_as_resolved": "4%"}, "mean coordination number": {"bar": "missed, with an error in a change of 13% (15% among films), against a bar of 10% and 69% for predicting no change", "least_change_taken_as_resolved": "17%"}}}, "density_g_per_cm3": {"mean": 5.724, "standard_error": 0.043, "cells": 6}, "youngs_modulus_gpa": {"mean": 153.811, "standard_error": 3.052, "cells": 6}, "refractive_index": {"mean": 1.883, "standard_error": 0.007, "cells": 4}, "static_dielectric_constant": {"mean": 12.757, "standard_error": 0.408, "cells": 4}, "tauc_gap_ev": {"mean": 4.23, "standard_error": 0.147, "cells": 4}, "mean_coordination": {"mean": 5.24, "standard_error": 0.035, "cells": 6}, "mean_bond_length_angstrom": {"mean": 1.939, "standard_error": 0.003, "cells": 6}, "formation_energy_ev_per_atom": {"mean": -3.398, "standard_error": 0.003, "cells": 6}, "reuss_lower_bound_on_youngs_modulus_gpa": 136.548, "neighbours": {"Al": {"O": {"number": 4.598, "median_distance_angstrom": 1.81}}, "Hf": {"O": {"number": 6.389, "median_distance_angstrom": 2.111}}, "O": {"Al": {"number": 1.649, "median_distance_angstrom": 1.81}, "Hf": {"number": 1.25, "median_distance_angstrom": 2.111}, "Ti": {"number": 0.19, "median_distance_angstrom": 1.928}}, "Ti": {"O": {"number": 5.385, "median_distance_angstrom": 1.928}}}, "spectrum": {"note": "Near and below the gap it includes the defect states that so fast a quench leaves.", "photon_energy_ev": [3.2, 3.7, 4.2, 4.7, 5.2, 5.7, 6.2, 6.7, 7.2], "epsilon_2": [0.0, 0.0, 0.003, 0.066, 0.206, 0.477, 0.666, 0.985, 1.543]}, "notes_on_the_results": {"remarks": ["HSE06's highest filled and lowest empty levels at Γ, which may be a defect's, lie 4.23, 4.12, 4.66, 4.52 eV apart in the cells. It puts the six levels on each side of the gap 1.29 eV further apart, on average, than r²SCAN does.", "Tauc's line is fitted to the cells' mean r²SCAN spectrum of independent electrons, raised by that much, where α is 30,000 to 200,000 cm⁻¹. α first reaches 10,000 cm⁻¹ at 4.90 eV and 100,000 cm⁻¹ at 6.30 eV.", "The cells' own indices are 1.882, 1.898, 1.866, 1.887, and those cells' mean density is 5.717 g/cm³."]}, "run_times": ["melt and quench on the learned potential PET-MAD-S 1.6 (with VASP's single points, to correct its pressure), 6 runs (97 to 100 atoms): 6,306 to 8,208 s each on 4 vCPUs (AMD EPYC).", "r²SCAN+rVV10 relaxation in VASP, 6 runs (97 to 100 atoms): 224 to 560 s each on 16 vCPUs (AMD EPYC, Intel Xeon).", "r²SCAN response to a field in VASP, 4 runs (97 to 100 atoms): 687 to 1,494 s each on 16 vCPUs (AMD EPYC, Intel Xeon).", "r²SCAN+rVV10 force constants in VASP, 4 runs (97 to 100 atoms): 517 to 817 s each on 16 vCPUs (AMD EPYC, Intel Xeon).", "r²SCAN+rVV10 elastic constants in VASP, 6 runs (97 to 100 atoms): 1,036 to 1,247 s each on 16 vCPUs (AMD EPYC, Intel Xeon).", "HSE06 levels in VASP, 4 runs (97 to 100 atoms): 128 to 271 s each on 16 vCPUs (AMD EPYC, Intel Xeon).", "r²SCAN optical spectrum in VASP, 4 runs (97 to 100 atoms): 459 to 897 s each on 16 vCPUs (AMD EPYC, Intel Xeon)."]}